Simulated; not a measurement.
{"formula": "NaFe(PO4)F", "space_group": "Pbcn", "property": "electric field gradients and quadrupole couplings", "method": {"name": "r²SCAN+U (U = 2.5 eV on Fe)", "program": "dft", "known_error": "In our tests on 74 crystals, none a known magnet or with a U, 83 quadrupole couplings lay typically 10% from the measured ones, but small ones can be far off, and in four salts with nearly degenerate d orbitals Fe's Mössbauer splittings were mostly 1.6 to 3 times too large."}, "notes": ["The gradients are for atoms at rest. Vzz is the tensor's principal value of largest size. A coupling is the size of eQVzz/h, for the isotope's tabulated quadrupole moment Q (Stone, IAEA, INDC(NDS)-0833, 2021). A site's number counts its element's sites in the structure's order.", "The gradients are those of the magnetic state, whose order, uneven filling of the orbitals or slight distortion can give a site a gradient or an asymmetry that the structure's symmetry forbids. Where it makes a site's atoms differ, the largest is given. An NQR line leaves out the hyperfine field of that order, which would split it.", "The remaining notes are on the crystal's structure and ground state.", "A real form can lie above another if it is made at high pressure or temperature. DFT can also misrank two forms, as r²SCAN puts rutile above anatase, and hcp Co above bcc.", "In our tests on oxides, the gap in r²SCAN with a U missed measured ones by 0.5 eV on average, and was about as often too wide as too narrow.", "r²SCAN+U can choose the wrong magnetic order, or give one to a crystal that really has none."], "caution": "Some of these results are doubtful; see the notes after them.", "structure": {"cell": {"a": 5.091, "b": 14.116, "c": 11.387}, "sites": [["Na", "8d", 0.2407, 0.2524, 0.1591], ["Fe", "8d", 0.2155, 0.0218, 0.6672], ["P", "8d", 0.1995, 0.3882, 0.9049], ["O", "8d", 0.0959, 0.411, 0.6173], ["O", "8d", 0.1441, 0.0299, 0.345], ["O", "8d", 0.2304, 0.2073, 0.3567], ["O", "8d", 0.2546, 0.3926, 0.038], ["F", "4c", 0, 0.4126, 0.25], ["F", "4c", 0, 0.8763, 0.25]], "relaxed_in": "r²SCAN+U (U = 2.5 eV on Fe)", "starting_structure": "a measured one from the Crystallography Open Database"}, "values": {"sites": {"Na": {"Vzz_1e21_V_per_m2": 0.8, "asymmetry": 0.97, "Vzz_axis": "at 68° to its shortest bond (to O)", "isotope": "23Na", "quadrupole_coupling_size_MHz": 2.0, "highest_NQR_line_MHz": 1.15}, "Fe": {"Vzz_1e21_V_per_m2": 2.35, "asymmetry": 0.56}, "P": {"Vzz_1e21_V_per_m2": -3.81, "asymmetry": 0.31}, "O1": {"Vzz_1e21_V_per_m2": 9.33, "asymmetry": 0.31, "isotope": "17O", "quadrupole_coupling_size_MHz": 5.78, "highest_NQR_line_MHz": 1.7}, "O2": {"Vzz_1e21_V_per_m2": 9.32, "asymmetry": 0.66, "isotope": "17O", "quadrupole_coupling_size_MHz": 5.77, "highest_NQR_line_MHz": 1.61}, "O3": {"Vzz_1e21_V_per_m2": 7.56, "asymmetry": 0.14, "isotope": "17O", "quadrupole_coupling_size_MHz": 4.68, "highest_NQR_line_MHz": 1.4}, "O4": {"Vzz_1e21_V_per_m2": 9.6, "asymmetry": 0.22, "isotope": "17O", "quadrupole_coupling_size_MHz": 5.94, "highest_NQR_line_MHz": 1.77}, "F1": {"Vzz_1e21_V_per_m2": -8.26, "asymmetry": 0.99}, "F2": {"Vzz_1e21_V_per_m2": -8.24, "asymmetry": 0.08}}}, "ground_state": {"method": "r²SCAN+U", "program": "dft", "energy_above_hull_meV_per_atom": 48, "magnetic_order": "antiferromagnetic"}, "notes_on_the_results": {"notes": ["Where the asymmetry is near 1, Vzz's sign and axis say little.", "The remaining notes are on the crystal's structure and ground state.", "The crystal lies 48 meV per atom above another structure of this formula, one from our own calculations in space group C2/c."]}, "run_times": {"this_property": ["r²SCAN+U single point with electric field gradients (128 atoms, 24 k-points, spin-polarised): 5.5 min on 32 vCPUs (Intel Xeon)."]}}